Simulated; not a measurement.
{"formula": "BiCrO3", "space_group": "C2/c", "property": "altermagnetism and spin splitting", "method": {"name": "r²SCAN+U (U = 1 eV on Cr)", "program": "dft", "known_error": "Its classing of a given order agreed with a second analysis for all 137 antiferromagnets in our tests, so it is as sure as the calculated order and structure."}, "notes": ["In the calculated order, spins are opposed in half of the Cr1–Cr2 pairs at 3.88 Å and in all at 3.96 Å. An element's sites are numbered as they come in the structure. The real crystal's pattern can be another.", "The values leave out spin–orbit coupling.", "The remaining notes are on the crystal's structure and ground state.", "The measured crystal that matches it was made under high pressure, and may be only metastable at normal pressure.", "In our tests on oxides, the gap in r²SCAN with a U missed measured ones by 0.5 eV on average, and was about as often too wide as too narrow.", "With spin–orbit coupling a gap in r²SCAN+U is usually too narrow, so it needn't be nearer the real one than the gap without.", "r²SCAN+U can choose the wrong magnetic order, or give one to a crystal that really has none."], "caution": "The crystal's structure or ground state is in some doubt; see the notes after the results.", "structure": {"cell": {"a": 9.49, "b": 5.506, "c": 9.626, "beta": 108.71}, "sites": [["Bi", "8f", 0.1333, 0.2098, 0.6308], ["Cr", "4c", 0.25, 0.25, 0], ["Cr", "4e", 0, 0.2391, 0.25], ["O", "8f", 0.0861, 0.1968, 0.0863], ["O", "8f", 0.1449, 0.0238, 0.8419], ["O", "8f", 0.1543, 0.4718, 0.3668]], "relaxed_in": "r²SCAN+U (U = 1 eV on Cr)", "starting_structure": "a measured one from the Crystallography Open Database"}, "values": {"is_altermagnet": false, "largest_spin_moment_within_a_sphere_μB": 2.42, "best_other_order_less_best_altermagnet_meV_per_magnetic_atom": -13}, "measured": ["Measured: ordered moment 2.55 μB (monoclinic distorted perovskite, powder, for Cr, neutron diffraction)."], "ground_state": {"method": "r²SCAN+U", "program": "dft", "energy_above_hull_meV_per_atom": 20, "magnetic_order": "antiferromagnetic"}, "notes_on_the_results": {"notes": ["It isn't an altermagnet, since a translation takes one spin's atoms to the other's, which makes the two spins' bands the same at every k-point. Of the orders that were searched, the best altermagnet lies 13 meV per Cr higher. That compares the best order of each sort on the structure and k-points of the search's rougher runs, and so leaves out what each gains by relaxing.", "The remaining notes are on the crystal's structure and ground state.", "The ground state's band edges weren't searched for again with spin–orbit coupling, so its gap with that may be too wide."]}}